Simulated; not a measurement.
{"formula": "Ti3Fe4Zn", "space_group": "P4/mmm", "property": "magnetic ordering temperature, exchange couplings and magnons", "method": {"name": "r²SCAN linear response, with a classical Monte Carlo", "program": "The DFT code and UppASD 6.0.2"}, "notes": ["The spins are turned slightly, with all the electrons free to relax, and the energy is mapped on E = −Σ J e·e over pairs of unit vectors, so a positive J favours parallel spins.", "The Curie–Weiss temperature is much rougher than an ordering temperature, and can have the wrong sign where couplings compete.", "A coupling's neighbours are the number of such pairs that an atom of its first site has, on average.", "An element's sites are numbered as they come in the structure.", "The remaining notes are on the crystal's structure and ground state.", "r²SCAN puts the magnetic metals Cr, Fe and Co too low in energy beside many of their compounds, so one that has been made can seem unstable, most of all where that element is among its competing phases.", "r²SCAN can give a metal moments that are too large, or that the real one lacks, and can choose the wrong order."], "caution": "Some of these results are doubtful; see the notes after them.", "values": {"curie_temperature_K": 1150, "mean_field_temperature_K": 1510, "curie_weiss_temperature_K": 1460, "model_keeps_the_order": true, "magnon_bandwidth_meV": 817, "mean_spins_with_what_they_induce_μB": {"Fe1": 1.77, "Fe2": 1.73}, "chief_couplings": [{"pair": "Fe2–Fe2", "distance_Å": 2.75, "neighbours": 1, "J_meV": -44.6}, {"pair": "Fe2–Fe2", "distance_Å": 3.05, "neighbours": 4, "J_meV": 53.2}, {"pair": "Fe2–Fe2", "distance_Å": 4.1, "neighbours": 4, "J_meV": 13.8}, {"pair": "Fe1–Fe2", "distance_Å": 2.94, "neighbours": 1, "J_meV": 58.5}, {"pair": "Fe1–Fe2", "distance_Å": 5.93, "neighbours": 1, "J_meV": 22.6}, {"pair": "Fe1–Fe1", "distance_Å": 2.99, "neighbours": 1, "J_meV": 31.0}, {"pair": "Fe1–Fe1", "distance_Å": 3.05, "neighbours": 4, "J_meV": 48.3}]}, "structure": {"cell": {"a": 3.045, "c": 11.619}, "sites": [["Ti", "1a", 0, 0, 0], ["Ti", "2g", 0, 0, 0.2556], ["Fe", "2h", 0.5, 0.5, 0.1287], ["Fe", "2h", 0.5, 0.5, 0.3818], ["Zn", "1b", 0, 0, 0.5]], "relaxed_in": "r²SCAN", "starting_structure": "a calculated one from the Alexandria database"}, "ground_state": {"method": "r²SCAN", "program": "dft", "energy_above_hull_meV_per_atom": 116, "magnetic_order": "ferrimagnetic"}, "notes_on_the_results": {"notes": ["In this calculation it is a metal. The moments on Ti1 (1.15 μB), Ti2 (1.14 μB) and Zn (0.13 μB) count as induced, and not as spins. Induced moments are by Hirshfeld's partitioning. The spins of Fe1 are given the atoms' own moments, by Hirshfeld's partitioning, since the DFT code's figure for the moment that turns with each is much smaller, or of the other sign. The magnons depend on that choice, and are rough.", "All of one atom's couplings add up to: Fe1 +429, Fe2 +325 meV. The model fades them out between 12 and 24 Å, and each sum is of the faded ones, though the chief couplings are given whole. Couplings that aren't listed change these sums markedly.", "In the model this order is stable against every small turn, so no spiral, canting or other order lies lower.", "The magnons are from linear spin-wave theory without anisotropy, and the stiffness D of ħω = Dq² is 855 meV Å², the geometric mean of three principal values that run from 170 to 1900. That is an exchange stiffness A of 15 pJ/m. The stiffness is for the crystal's own net moment, which is 0.66 times the sum of the model's spins. But the long waves depend too much on distant couplings for that to be given as a value. The higher magnons would be broadened by the electrons' spin flips.", "The response is on a k-mesh of 972 points, with a smearing of 0.1 eV.", "A metal's distant couplings converge slowly. In our test on 142 metals of up to 16 atoms, by the force theorem, a k-mesh 1.5 times as fine, with the couplings faded out by 36 Å, changed the mean-field temperature by a median 1%. It changed those stiffnesses and magnon speeds that we would give as values by a median 3%, and one in ten by over 14%, and it reversed the order's stability against small turns in 9 of the metals."]}, "run_times": {"this_property": ["r²SCAN single point (8 atoms, 243 k-points, spin-polarised, light settings): 9 s on 4 vCPUs (Intel Xeon).", "r²SCAN single point with exchange couplings (8 atoms, 972 k-points, spin-polarised): 7.6 min on 8 vCPUs (Intel Xeon).", "UppASD, classical Heisenberg Monte Carlo temperature scan with the model's ground state and spin waves (4 spins and 4,296 couplings per cell, supercells of some thousands of spins): 15 min on 4 vCPUs (AMD EPYC).", "Together these used 2.0 vCPU-hours."]}}